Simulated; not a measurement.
{"formula": "LiPbRhF6", "space_group": "P-31c", "property": "relaxed structure and formation energy", "method": {"name": "r²SCAN", "program": "dft", "known_error": "On oxides and halides in our tests, it missed measured formation enthalpies by 0.07 eV per atom and volumes by 1% on average. Its competing phases and elements may have used any of our builds. Put on one zero, their energies agreed within 0.13 meV per atom in nine of ten, but about one magnetic run in fifty ended in another state."}, "notes": ["A learned potential took the relaxation's first steps, and DFT finished it. No distortion of lower symmetry was looked for, except any that an order of spins or orbitals brings, so the crystal may be unstable against one.", "The values with spin–orbit coupling rest on a further run, with no atom moved. All the others leave it out. In our tests on four compounds of Pb, formation energies lay 0.12 eV per atom below measured enthalpies on average without the coupling, and 0.03 below with it.", "The hull is built from a list of measured and predicted phases of these elements, in the same method. Most of those were relaxed by a learned potential and then loosely by DFT, which in a few left the potential's cell as it was.", "In our tests the cohesive energies of 22 transition metals missed by 0.4 eV per atom on average, and a compound carries its elements' errors in proportion.", "Without spin–orbit coupling, which lowers free atoms of Tl, Pb, Bi and Po, the cohesive energy is too high.", "The formation energy is relative to bcc Li, fcc Pb, fcc Rh and F₂ molecules.", "Our list of phases has no other structure of this formula, so none was compared.", "In our tests on compounds of Rh, Ir, Pd, Pt or Au with oxygen or a halogen, the gap in r²SCAN was typically 30 to 50% narrower than HSE06's, which may itself be too wide."], "values": {"formation_energy_eV_per_atom": -2.384, "energy_above_hull_meV_per_atom": 9, "cohesive_energy_eV_per_atom": 4.06, "band_gap_eV": 2.31, "gap_is_direct": false, "least_direct_gap_eV": 2.37, "density_g_per_cm3": 5.64, "volume_Å3_per_atom": 14.11, "magnetic_order": "none", "formation_energy_with_spin_orbit_eV_per_atom": -2.343, "band_gap_with_spin_orbit_eV": 2.22, "least_direct_gap_with_spin_orbit_eV": 2.28, "dimensions_of_bonding": 3, "is_polar": false, "nearest_neighbours_Å": {"Rh–F": 1.98, "Li–F": 2.04, "Pb–F": 2.46}, "neighbours": {"Li": "6 F at 2.04 Å [LiF₆ octahedron, angles 81 to 93°]", "Pb": "6 F at 2.46 Å [PbF₆ octahedron, angles 84 to 96°]", "Rh": "6 F at 1.98 Å [RhF₆ octahedron, angles 84 to 93°]", "F": "1 Rh at 1.98 Å, 1 Li at 2.04 Å and 1 Pb at 2.46 Å"}, "shortest_distances_of_other_pairs_Å": {"Li–Rh": 3.03}, "lowest_mixture_of_other_formulas": [{"formula": "Pb2RhF7", "space_group": "P2_1/c", "share_of_atoms": 0.556, "formation_energy_eV_per_atom": -2.298, "structure_is_from": "the Materials Project"}, {"formula": "Li3RhF6", "space_group": "P-3c1", "share_of_atoms": 0.278, "formation_energy_eV_per_atom": -2.652, "structure_is_by_analogy": true}, {"formula": "LiRhF4", "space_group": "I4_1/a", "share_of_atoms": 0.167, "formation_energy_eV_per_atom": -2.281, "structure_is_by_analogy": true}], "energy_above_that_mixture_meV_per_atom": 9}, "structure": {"cell": {"a": 5.24, "c": 10.681}, "sites": [["Li", "2c", "1/3", "2/3", 0.25], ["Pb", "2b", 0, 0, 0], ["Rh", "2d", "2/3", "1/3", 0.25], ["F", "12i", 0.0077, 0.3653, 0.6464]], "relaxed_in": "r²SCAN", "before_relaxation": {"source": "a calculated one from the Alexandria database", "space_group": "P-31c", "cell": {"a": 5.355, "c": 10.679}, "sites": [["Li", "2c", "1/3", "2/3", 0.25], ["Pb", "2b", 0, 0, 0], ["Rh", "2d", "2/3", "1/3", 0.25], ["F", "12i", 0.0094, 0.3666, 0.6447]]}}, "notes_on_the_results": {"notes": ["Through its 6 F, Li shares edges with 3 Rh, and corners with 6 Pb. Through its 6 F, Pb shares corners with 6 Li and 6 Rh. Through its 6 F, Rh shares edges with 3 Li, and corners with 6 Pb.", "No moments survive from a start with parallel spins.", "The band gap is indirect, from a point near k = (0.66, −0.33, 0.37) to a point near k = (0.25, 0.25, 0.33). At their nearest, the two edges' k-points lie 0.26 Å⁻¹ apart. The least direct gap lies at a point near k = (0.59, −0.28, 0.43). Here k is in the reciprocal axes of the conventional cell."]}, "run_times": {"relaxation_and_ground_state": ["The learned potential PET-MAD, first guess at the structure, which DFT may not use (18 atoms): 15 s on 4 vCPUs (Intel Xeon).", "r²SCAN single point, 3 runs (18 atoms): from 11 s (32 k-points) to 20 s (196 k-points) on 4 vCPUs (Intel Xeon), summing to 48 s.", "r²SCAN relaxation (18 atoms, 48 k-points, 5 steps): 19 s on 4 vCPUs (Intel Xeon).", "r²SCAN single point with band energies, 3 runs (18 atoms, 48 k-points): from 18 s (bands at 21 k-points) to 24 s (bands at 42 k-points) on 4 vCPUs (Intel Xeon), summing to 64 s.", "r²SCAN single point with band energies (18 atoms, 48 k-points, bands at 44 k-points): 7 s on 16 vCPUs (Intel Xeon).", "r²SCAN+SOC single point with band energies (18 atoms, 32 k-points, bands at 11 k-points): 17 s on 16 vCPUs (Intel Xeon).", "Together these used 16 vCPU-minutes."]}}